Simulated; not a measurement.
{"formula": "ErCrO4", "space_group": "I4_122", "property": "effective masses", "method": {"name": "r²SCAN+U without spin–orbit coupling or phonons, as the bare bands' conductivity masses, averaged over each edge's carriers at 300 K", "program": "Our DFT code and BoltzTraP2 26.3.1"}, "notes": ["A carrier's mass is the harmonic mean over directions.", "The distance to the next band is the least at one k-point, among the states within 0.1 eV of the edge.", "A density-of-states mass is that of one band with both spins which would hold as many carriers.", "Real 4f levels, which are left out, can lie within the gap, and then take the place of a band edge.", "The moments are held in their order, which a real crystal may have lost at 300 K. Another order, even of nearly the same energy, can halve or double a heavy mass.", "These masses can depend strongly on the U, and with the same U two codes differed by a quarter in one of our tests. Real carriers in such a crystal may hop as small polarons, which are left out.", "Coordinates of k are in the reciprocal axes of the conventional cell.", "The remaining notes are on the crystal's structure and ground state.", "Er is calculated as trivalent, with its 4f electrons held in the core, so their moment and levels are left out. Its PAW file is pslibrary's, regenerated with an added f projector that was set by agreement with VASP.", "r²SCAN+U can choose the wrong magnetic order, or give one to a crystal that really has none.", "With a U, an order of the d orbitals can distort a crystal far more than it really does."], "caution": "Some of these results are doubtful; see the notes after them.", "structure": {"cell": {"a": 7.046, "c": 6.193}, "sites": [["Er", "4a", 0, 0, 0], ["Cr", "4b", 0, 0, 0.5], ["O", "16g", 0.0048, 0.6841, 0.9256]], "relaxed_in": "r²SCAN+U (U = 1 eV on Cr)", "starting_structure": "a measured one from the Crystallography Open Database"}, "values": {"electron_mass_mₑ": 4.1, "electron_masses_by_direction_mₑ": {"in the ab plane": 6.7, "along c": 2.3}, "electron_density_of_states_mass_mₑ": 6.0, "effective_density_of_conduction_states_at_300_K_per_cm3": 3.7e+20, "conduction_bottom_at": "near k = (0.22, 0.22, 0)", "distance_to_the_next_conduction_band_of_its_spin_eV": 0.26, "distance_to_the_conduction_bottom_of_the_other_spin_eV": 0.66, "hole_mass_mₑ": 4.9, "hole_masses_by_direction_mₑ": {"in the ab plane": 8.7, "along c": 2.6}, "hole_density_of_states_mass_mₑ": 7.5, "effective_density_of_valence_states_at_300_K_per_cm3": 5.2e+20, "valence_top_at": "near k = (0.5, 0.5, 0.43)", "distance_to_the_next_valence_band_of_its_spin_eV": 0.0, "distance_to_the_valence_top_of_the_other_spin_eV": 2.08}, "ground_state": {"method": "r²SCAN+U", "program": "our DFT code", "energy_above_hull_meV_per_atom": 0, "magnetic_order_without_4f_moments": "ferromagnetic"}, "notes_on_the_results": {"notes": ["HSE06 puts the conduction bottom at Γ, so the electrons' masses may differ from these.", "The gap of these bands, 0.38 eV, is well under HSE06's, 1.95, but HSE06 can overstate the gaps of such compounds, so either may be the nearer.", "The real crystal may be a metal, without these band edges.", "The remaining notes are on the crystal's structure and ground state.", "The crystal's structure is within 0.1 Å of space group I4_1/amd.", "The crystal's relaxation began in space group I4_1/amd with 12 atoms in the primitive cell, and didn't keep that symmetry.", "In our tests on oxides of tetravalent or pentavalent Cr, so narrow a gap in r²SCAN with a U was typically a quarter of HSE06's. So it may be several times too narrow, though the only one that we could set against measurement was too wide."], "on_the_method": {"known_error": "We have no test on magnets or on bands as narrow as its electrons' and holes', whose masses depend strongly on the functional and the U, and whose real carriers often hop as small polarons."}}, "run_times": {"this_property": ["Our DFT code, r²SCAN+U single point with band energies, 5 runs (12 atoms, 256 k-points, spin-polarised): from 15 s (bands at 40 k-points) to 36 s (bands at 320 k-points) on 16 vCPUs (AMD EPYC), summing to 2.0 min.", "BoltzTraP2, band interpolation and Boltzmann transport (12 atoms, 4 bands, 334 irreducible k-points): 7 s on 4 vCPUs (AMD EPYC).", "Together these used 33 vCPU-minutes."]}}